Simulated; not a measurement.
{"formula": "YGa2", "space_group": "P6/mmm", "property": "relaxed structure and ground state", "method": {"name": "vdW-DF-cx", "program": "VASP 6.6.1", "in_general": "The crystal is relaxed with density functional theory in VASP, a plane-wave PAW code, using vdW-DF-cx, a nonlocal van der Waals functional, with spin. DFT starts from a learned potential's guess (PET-MAD or PET-OMat) where that lies near the starting structure, and from the starting structure too where the guess goes far. A few collinear magnetic orders are tried wherever a moment survives, and the relaxation keeps the starting symmetry unless such an order lowers it. All this is at 0 K, for perfectly ordered crystals, without zero-point energy, spin–orbit coupling or a Hubbard U. VASP gives the energies, forces and stresses, and our own optimiser moves the atoms and the cell, with the stress corrected for the finite cutoff."}, "values": {"volume_Å3_per_atom": 20.37, "density_g_per_cm3": 6.21, "formation_energy_eV_per_atom": -0.717, "band_gap_eV": 0.0, "magnetic_order": "none"}, "structure": {"cell": {"a": 4.18, "c": 4.038}, "sites": [["Y", "1a", 0, 0, 0], ["Ga", "2d", "1/3", "2/3", 0.5]], "relaxed_in": "vdW-DF-cx", "starting_structure": "a measured one from the Crystallography Open Database", "before_relaxation": {"space_group": "P6/mmm", "cell": {"a": 4.217, "c": 4.111}, "sites": [["Y", "1a", 0, 0, 0], ["Ga", "2d", "1/3", "2/3", 0.5]]}}, "measured": ["Measured at an unlisted temperature: a = 4.217 Å and c = 4.111 Å (Yatsenko et al., Journal of the Less-Common Metals 64, 185, 1979; COD 1523117). The relaxed volume is 3.5% smaller."], "notes_on_the_results": {"notes": ["Relaxed YGa₂: space group P6/mmm, 3 atoms in the primitive cell, 20.37 Å³ per atom, 6.21 g/cm³", "Neighbours: Y has 12 Ga at 3.15 Å. Ga has 3 Ga at 2.41 Å and 6 Y at 3.15 Å.", "Formation energy: −0.717 eV per atom, from hcp Y (space group P6_3/mmc) and α-Ga (space group Cmce).", "Magnetism: no moments. No lower state came from starting with parallel spins.", "Band gap (vdW-DF-cx): none, so it is a metal. The density of states at the Fermi level, averaged over about 0.1 eV, is 0.41 per eV per atom."]}, "run_times": {"this_calculation": ["VASP, vdW-DF-cx single point, 3 runs (3 atoms, light settings): from 16 s (5×5×5 k-mesh, spin-polarised) to 48 s (8×8×8 k-mesh, spin-polarised) on 16 vCPUs, summing to 82 s.", "The learned potential PET-OMat, finite-difference Hessian to precondition DFT's relaxation, 2 runs (3 atoms): 11 s each on 4 vCPUs (AMD EPYC).", "VASP, vdW-DF-cx relaxation, 2 runs (3 atoms, 3 steps): 1.8 min (7×7×7 k-mesh) and 2.1 min (13×13×13 k-mesh) on 16 vCPUs (AMD EPYC).", "VASP, vdW-DF-cx single point with band energies (3 atoms, 10×10×10 k-mesh, bands at 171 k-points): 51 s on 16 vCPUs (AMD EPYC).", "Together these used 1.7 vCPU-hours."]}}